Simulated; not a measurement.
{"formula": "BaLaON", "space_group": "Pca2_1", "property": "phonon spectrum", "method": {"name": "harmonic phonons by finite displacements in r²SCAN", "program": "The DFT code for the forces and phonopy 4.13 for the interpolation, with our own scripts for the force constants and sums", "known_error": "In our tests of r²SCAN on insulators without moments, the highest optical frequency at Γ, without any longitudinal shift, was typically 1.3% from the measured one (91 crystals) and the entropy at 298 K 1.2% (62), with nine in ten within about 6 and 4%, but one soft polar mode was 30% too low."}, "notes": ["The force constants are from frozen waves at 8 distinct wavevectors, on a superlattice that is at least 11 Å across.", "The LO–TO splitting is from Born charges and ε∞ found by perturbation theory with r²SCAN.", "The optical frequencies at Γ are without the shift of the longitudinal modes.", "The sums over the modes are given whether or not the crystal survives to each temperature, and leave out anharmonicity and thermal expansion.", "An instability between the calculated wavevectors could be missed, as could a weak one to a uniform strain.", "The Debye temperature is that of a Debye spectrum with the same mean frequency, and can lie far from the usual one, which rests on the sound waves.", "Wavevectors q are in the reciprocal axes of the conventional cell.", "The remaining notes are on the crystal's structure and ground state.", "The gap in r²SCAN is typically 20 to 30% too narrow, by our tests."], "caution": "Some of these results are doubtful; see the notes after them.", "values": {"has_imaginary_modes": false, "highest_frequency_cm-1": 525, "optical_frequencies_at_gamma_cm-1": [38, 69, 73, 82, 82, 83, 87, 89, 108, 114, 115, 129, 130, 132, 138, 139, 141, 149, 155, 162, 164, 166, 170, 174, 185, 230, 234, 238, 245, 260, 261, 267, 270, 271, 292, 295, 306, 306, 324, 357, 386, 430, 434, 499, 510], "highest_longitudinal_frequency_at_gamma_cm-1": 525, "frequencies_at_zone_boundary_cm-1": {"q = (0, 1/2, 0)": [26, 31, 41, 50, 68, 80, 80, 81, 89, 94, 100, 107, 109, 112, 125, 128, 129, 132, 137, 138, 147, 157, 159, 163, 169, 170, 180, 181, 237, 240, 246, 248, 253, 260, 270, 271, 274, 280, 303, 320, 344, 347, 351, 427, 449, 453, 499, 524], "q = (1/2, 0, 0)": [26, 26, 42, 42, 54, 54, 86, 86, 90, 90, 98, 98, 106, 106, 116, 116, 135, 135, 148, 148, 153, 153, 156, 156, 167, 167, 179, 179, 234, 234, 240, 240, 258, 258, 270, 270, 280, 280, 290, 290, 350, 350, 405, 405, 471, 471, 513, 513], "q = (1/2, 1/2, 0)": [40, 40, 53, 53, 65, 65, 73, 73, 95, 95, 104, 104, 109, 109, 121, 121, 128, 128, 147, 147, 149, 149, 151, 151, 172, 172, 175, 175, 241, 241, 248, 248, 258, 258, 262, 262, 281, 281, 288, 288, 346, 346, 408, 408, 476, 476, 506, 506], "q = (0, 1/2, 1/2)": [55, 55, 57, 57, 63, 63, 64, 64, 71, 71, 82, 82, 113, 113, 122, 122, 129, 129, 130, 130, 156, 156, 175, 175, 220, 220, 234, 234, 243, 243, 257, 257, 276, 276, 291, 291, 302, 302, 317, 317, 375, 375, 409, 409, 477, 477, 518, 518], "q = (0, 0, 1/2)": [57, 57, 58, 58, 63, 63, 64, 64, 65, 65, 86, 86, 101, 101, 109, 109, 116, 116, 152, 152, 161, 161, 175, 175, 222, 222, 231, 231, 242, 242, 257, 257, 271, 271, 292, 292, 306, 306, 320, 320, 388, 388, 388, 388, 475, 475, 519, 519], "q = (1/2, 1/2, 1/2)": [59, 59, 59, 59, 63, 63, 63, 63, 84, 84, 84, 84, 98, 98, 98, 98, 138, 138, 138, 138, 161, 161, 161, 161, 224, 224, 224, 224, 252, 252, 252, 252, 282, 282, 282, 282, 306, 306, 306, 306, 396, 396, 396, 396, 504, 504, 504, 504], "q = (1/2, 0, 1/2)": [63, 63, 63, 63, 64, 64, 64, 64, 75, 75, 75, 75, 92, 92, 92, 92, 135, 135, 135, 135, 169, 169, 169, 169, 226, 226, 226, 226, 245, 245, 245, 245, 288, 288, 288, 288, 306, 306, 306, 306, 394, 394, 394, 394, 504, 504, 504, 504]}, "dispersion_cm-1": {"(ζ, 0, 0)": {"ζ = 0": [0, 0, 0, 39, 69, 74, 82, 82, 83, 87, 89, 108, 114, 115, 129, 130, 133, 138, 139, 141, 149, 155, 162, 164, 166, 170, 174, 185, 230, 236, 238, 245, 260, 261, 267, 270, 273, 292, 295, 306, 307, 357, 386, 428, 434, 499, 509, 510], "ζ = 1/4*": [13, 28, 35, 47, 55, 59, 74, 85, 87, 89, 94, 107, 114, 115, 120, 125, 133, 134, 139, 145, 152, 155, 160, 164, 164, 169, 175, 184, 231, 237, 237, 245, 259, 259, 262, 271, 281, 289, 289, 295, 325, 362, 387, 425, 442, 494, 510, 512], "ζ = 1/2": [26, 26, 42, 42, 54, 54, 86, 86, 90, 90, 98, 98, 106, 106, 116, 116, 135, 135, 148, 148, 153, 153, 156, 156, 167, 167, 179, 179, 234, 234, 240, 240, 258, 258, 270, 270, 280, 280, 290, 290, 350, 350, 405, 405, 471, 471, 513, 513]}, "(0, ζ, 0)": {"ζ = 0": [0, 0, 0, 38, 69, 73, 82, 82, 83, 87, 89, 108, 115, 115, 129, 130, 133, 138, 141, 141, 149, 155, 162, 164, 166, 170, 174, 185, 230, 234, 239, 245, 260, 261, 267, 270, 271, 292, 306, 306, 324, 357, 371, 430, 434, 460, 499, 525], "ζ = 1/4*": [12, 23, 39, 46, 61, 66, 82, 86, 88, 96, 96, 102, 111, 115, 129, 131, 133, 135, 135, 137, 148, 158, 159, 163, 166, 173, 175, 184, 234, 234, 243, 245, 257, 261, 269, 273, 274, 280, 305, 321, 325, 355, 361, 428, 441, 458, 499, 525], "ζ = 1/2": [26, 31, 41, 50, 68, 80, 80, 81, 89, 94, 100, 107, 109, 112, 125, 128, 129, 132, 137, 138, 147, 157, 159, 163, 169, 170, 180, 181, 237, 240, 246, 248, 253, 260, 270, 271, 274, 280, 303, 320, 344, 347, 351, 427, 449, 453, 499, 524]}, "(0, 0, ζ)": {"ζ = 0": [0, 0, 0, 38, 69, 73, 82, 83, 83, 89, 89, 108, 114, 115, 129, 130, 133, 138, 139, 141, 149, 155, 164, 166, 170, 174, 184, 185, 232, 234, 238, 245, 261, 265, 267, 271, 292, 295, 305, 306, 324, 357, 386, 430, 434, 469, 499, 510], "ζ = 1/4*": [34, 35, 50, 56, 60, 64, 66, 78, 81, 85, 85, 93, 97, 99, 106, 122, 133, 135, 145, 148, 154, 163, 164, 171, 201, 202, 211, 214, 235, 236, 252, 252, 267, 272, 281, 282, 296, 301, 311, 323, 340, 369, 388, 418, 446, 480, 506, 515], "ζ = 1/2": [57, 57, 58, 58, 63, 63, 64, 64, 65, 65, 86, 86, 101, 101, 109, 109, 116, 116, 152, 152, 161, 161, 175, 175, 222, 222, 231, 231, 242, 242, 257, 257, 271, 271, 292, 292, 306, 306, 320, 320, 388, 388, 388, 388, 475, 475, 519, 519]}}, "density_of_states": {"bin_width_cm-1": 40, "percent_of_modes": [3, 15, 15, 12, 9, 7, 12, 10, 2, 4, 3, 2, 6, 0]}, "mean_frequency_cm-1": 208, "mean_frequency_by_element_cm-1": {"Ba": 98, "La": 129, "O": 262, "N": 344}, "debye_temperature_of_the_mean_frequency_K": 400, "widest_gap_cm-1": 0, "zero_point_energy_meV_per_atom": 38.8, "vibrational_free_energy_meV_per_atom": {"50 K": 38, "100 K": 34, "200 K": 16, "298 K": -13, "600 K": -141, "1000 K": -369}, "vibrational_entropy_J_per_K_mol_atoms": {"50 K": 4.3, "100 K": 11.5, "200 K": 23.3, "298 K": 31.9, "600 K": 48.3, "1000 K": 60.8}, "isochoric_heat_capacity_J_per_K_mol_atoms": {"50 K": 7.1, "100 K": 13.8, "200 K": 20.1, "298 K": 22.4, "600 K": 24.2, "1000 K": 24.7}, "isochoric_specific_heat_at_298_K_J_per_g_K": 0.293, "mean_on_site_force_constant_N_per_m": {"Ba": 98, "La": 180, "O": 73, "N": 108}, "rms_displacement_along_one_axis_at_298_K_Å": null, "rms_displacement_along_one_axis_at_0_K_Å": null, "rms_displacement_by_axis_at_298_K_Å": null}, "structure": {"cell": {"a": 7.524, "b": 8.709, "c": 5.713}, "sites": [["Ba", "4a", 0.084, 0.1315, 0], ["La", "4a", 0.0858, 0.6177, -0.0078], ["O", "4a", 0.068, 0.1403, 0.5288], ["N", "4a", 0.095, 0.6073, 0.5669]], "relaxed_in": "r²SCAN", "starting_structure": "a calculated one from the Open Quantum Materials Database"}, "ground_state": {"method": "r²SCAN", "program": "dft", "energy_above_hull_meV_per_atom": 52, "magnetic_order": "none"}, "notes_on_the_results": {"notes": ["No mode is imaginary at the wavevectors that were calculated. Between them the interpolation dips to 5i cm⁻¹ in a few modes, which is probably its own error. Calculated directly at q = (0, 2/5, 1/5), where it gave 4i, the lowest mode is 30 cm⁻¹.", "The zone's boundary is listed only where a wave doubles the cell. The softest mode there has 67% of its kinetic energy on La and 22% on Ba, and moves the atoms mostly along a.", "The spectrum has no gap wider than 6 cm⁻¹.", "The displacements are unsettled and may be far off, and the sums at 50 to 200 K are less sure than the rest, since they rest on the longest waves, which the interpolation makes too soft.", "The dispersion's lines are in the reciprocal axes of the conventional cell, and run from Γ up to the wave that doubles the primitive cell. A point with * is interpolated, which is least sure for the lowest branches, and can make a real mode imaginary. At ζ = 0 the longitudinal modes have their shift for that direction. Here the interpolation may well make the lowest modes too soft."]}, "run_times": {"this_property": ["r²SCAN single point, 2 runs (16 atoms): 32 s (60 k-points) and 33 s (64 k-points) on 4 vCPUs (AMD EPYC).", "r²SCAN single point, 133 runs: from 9 s (16 atoms, 64 k-points) to 1.7 min (80 atoms, 12 k-points) on 16 vCPUs, summing to 68 min.", "r²SCAN DFPT permittivity and Born charges with their ground state (16 atoms, 60 k-points, further k-points of its own for the field's response): 42 s on 16 vCPUs (AMD EPYC).", "phonopy, phonon spectrum and thermal properties from given force constants (16 atoms): 3 s on 4 vCPUs (AMD EPYC).", "phonopy, phonon density of states from given force constants (16 atoms): 2 s on 4 vCPUs (AMD EPYC).", "phonopy, phonon dispersion from given force constants (16 atoms): 2 s on 4 vCPUs (AMD EPYC).", "Together these used 18 vCPU-hours."]}}